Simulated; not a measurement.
{"material": "amorphous SiO₂/largely crystalline HfO₂ with an oxide layer of 75% Sr and 25% Mo", "family": "dipole layers between amorphous silica and largely crystalline hafnia", "design": {"dopant": "Sr", "codopant": "Mo", "share": 25}, "added_cations_1e14_per_cm2": {"Mo": 1.81, "Sr": 5.44}, "method": "Learned potentials made this structure. NEP89 quenched the two films, and PET-MAD relaxed them, and then, with every mass set to 25 u, melted the middle of the stack at 5000 K, held it at 3200 K for 4.5 ps, cooled it to 1400 K in 9 ps and then to 100 K, and relaxed it. r²SCAN at 500 eV (PAW, Γ point, dipole correction) then relaxed it for up to 12 steps, towards 0.12 eV/Å. Atoms tagged 0 stayed where the potentials put them, and those tagged 2 moved as one body. The undoped stacks' and crystalline oxides' values were calculated beforehand in the DFT code, with the same PAW files. A threshold shift is the vacuum step of a blank, which is the same stack with a layer of HfO₂, less this stack's.", "check_against_measurements": "This method missed its check: for six elements, differences between mean shifts were 0.32 V off, where 0.25 was allowed and predicting no change gives 0.44. That supports a large change's direction, and not its size. The other quantities are unchecked. No measured shift was compared for Mo. Measured with Sr alone, in other stacks: the most negative of five caps of unknown dose (Kirsch et al., Applied Physics Letters, 2008), whose shifts were 0.25 to 0.6 V in size (Sivasubramani et al., VLSI Symposium 2007).", "limits": "There is no silicon channel, gate metal or fixed charge, and the layer was put at the interface by hand. The potentials have no explicit long-range electrostatics. PET-MAD's energies favour large dipoles more than r²SCAN's do, so it probably exaggerates differences between layers. The slab's free faces can set its gap. The melt's height is fixed by an assumed volume for each oxide, which the added thickness mostly repeats.", "note": "This is one small glass. Its step scatters from glass to glass by 0.6 to 1.2 V, depending on the layer, so only the mean of many is a prediction. A state's shares are as the DFT code divides it among the atoms, and another division would give other shares.", "zero_of_the_shifts": "The blank only adds HfO₂ to HfO₂, which should shift nothing, yet its vacuum step lies 0.26 ± 0.05 V from that of the stack with no layer, for an unknown cause. So the zero of these shifts is unsure by about that much, and those from the blank were mostly more negative than the measured ones.", "threshold_shift_of_all_cells_V": {"mean": -0.851, "standard_error": 0.081, "cells": 127, "mean_from_the_stack_with_no_layer": -0.588}, "r2SCAN": {"vacuum_step_hafnia_less_silica_eV": -0.026, "slab_gap_eV": 2.714, "highest_filled_state_shares": {"Si": 0.0, "O": 0.96, "Hf": 0.04, "Mo": 0.0, "Sr": 0.0}, "lowest_empty_state_shares": {"Si": 0.0, "O": 0.38, "Hf": 0.04, "Mo": 0.56, "Sr": 0.02}, "threshold_shift_V": -1.59, "largest_force_left_eV_per_angstrom": 0.108, "dopants": {"Mo": {"effective_coordination_number": 4.07, "oxygen_bond_angstrom": 1.79, "share_of_its_oxygens_on_Si": 0.0, "share_of_its_oxygens_on_Hf": 0.56}, "Sr": {"effective_coordination_number": 5.27, "oxygen_bond_angstrom": 2.528, "share_of_its_oxygens_on_Si": 0.38, "share_of_its_oxygens_on_Hf": 0.54}}, "Si_O_Si_bridges": 45, "oxygens_on_one_Si": 6, "O_O_bonds": 0}, "structure_from_the_learned_potentials": {"cell_angstrom": [10.5, 10.5, 30.0], "elements": "Si O Si O O O O O O Si O O O O Si Si O Si O Si O O O O Si O Si Si O O Si O O Si Si Si O O O Si O Si O O O Si Si Si Si O O O O O O O O O O O Si Si O O Si O O Si O O O O Hf O O O O O O O O O O O Hf Hf Hf O Hf O O O O O Hf Hf O O Hf O Hf O O O Hf O O O O Hf Hf O O Hf O O O O Hf Hf O O Hf Hf O O Hf O O Hf O O O Hf Hf O O O Hf O Hf O Hf O Mo Sr O Sr O Sr O O O Sr O Sr Mo O Sr O O O O O", "tags": "11101010110010101110000110000110000010011010110111100110111000100001110011112122211211121222111221212222121122212221211121121112211112211221222211111111111111111111", "positions_angstrom": [[7.299, 0.435, 11.67], [7.553, 10.277, 10.219], [3.128, 9.143, 11.824], [9.895, 1.526, 6.41], [5.982, 3.8, 12.618], [2.95, 8.216, 5.688], [3.116, 2.254, 13.137], [3.954, 6.67, 9.113], [8.529, 1.392, 12.123], [9.993, 0.685, 11.978], [7.539, 0.433, 5.641], [5.524, 9.154, 5.613], [2.054, 7.926, 11.681], [8.316, 4.594, 8.053], [8.423, 8.742, 12.871], [4.426, 3.384, 8.936], [1.836, 2.439, 10.768], [7.241, 4.397, 9.227], [10.379, 0.822, 10.403], [0.412, 2.685, 6.953], [1.203, 8.597, 7.599], [1.874, 0.763, 8.577], [1.94, 2.366, 6.536], [7.508, 5.658, 10.209], [6.846, 6.962, 10.89], [10.326, 4.081, 6.388], [7.068, 9.426, 6.083], [8.041, 10.284, 8.683], [0.317, 2.795, 8.582], [6.125, 7.817, 9.752], [2.114, 1.553, 12.152], [9.375, 7.399, 7.633], [2.1, 6.208, 7.182], [9.219, 7.242, 6.016], [4.06, 9.236, 6.342], [2.875, 1.327, 7.387], [0.598, 1.478, 12.846], [3.12, 4.274, 8.607], [8.546, 5.795, 5.691], [5.423, 5.235, 13.2], [7.132, 9.796, 12.815], [1.636, 7.568, 6.409], [5.955, 6.39, 12.13], [5.764, 4.244, 8.582], [7.23, 3.161, 10.326], [5.943, 2.888, 11.295], [8.265, 1.59, 6.518], [4.59, 8.137, 9.284], [0.906, 7.04, 10.908], [4.556, 3.074, 10.512], [3.926, 9.217, 13.208], [0.289, 7.352, 5.483], [3.415, 0.221, 6.344], [0.181, 6.15, 12.012], [4.06, 9.036, 10.494], [9.588, 9.929, 8.347], [6.316, 5.426, 14.555], [5.962, 1.334, 11.785], [9.728, 9.642, 12.435], [7.849, 1.303, 8.097], [10.303, 8.498, 8.397], [2.657, 5.803, 8.657], [1.576, 5.995, 9.828], [7.112, 9.356, 7.715], [8.732, 4.411, 6.51], [4.313, 8.902, 7.894], [8.168, 8.371, 5.482], [0.978, 1.698, 9.584], [2.372, 0.063, 11.614], [0.023, 8.043, 9.94], [4.19, 2.051, 8.033], [7.878, 3.098, 6.017], [2.52, 9.39, 20.47], [5.883, 0.664, 18.87], [9.385, 7.602, 19.536], [0.614, 2.69, 20.181], [0.73, 4.246, 24.517], [0.749, 5.24, 20.86], [4.231, 4.246, 24.518], [0.731, 9.495, 24.518], [9.483, 1.837, 22.508], [4.145, 0.121, 20.96], [8.3, 4.125, 16.356], [7.731, 9.494, 24.517], [5.876, 9.808, 20.244], [3.111, 4.374, 17.015], [5.158, 7.428, 18.118], [4.232, 9.494, 24.518], [0.535, 6.305, 19.136], [5.982, 9.812, 22.698], [5.98, 1.839, 22.508], [9.482, 9.811, 22.697], [7.74, 5.204, 20.982], [7.775, 10.289, 20.89], [6.309, 4.654, 16.493], [2.48, 8.344, 24.088], [4.228, 7.054, 24.455], [1.474, 7.953, 19.606], [9.482, 3.095, 24.09], [7.848, 2.757, 20.204], [4.232, 5.679, 22.988], [7.734, 4.245, 24.518], [7.734, 7.053, 24.458], [4.233, 1.805, 24.465], [7.771, 6.385, 19.34], [2.481, 4.564, 22.699], [4.622, 3.386, 16.061], [5.763, 5.791, 19.557], [9.482, 4.559, 22.695], [5.982, 3.094, 24.091], [9.482, 8.344, 24.089], [2.289, 10.479, 18.735], [0.732, 7.053, 24.462], [4.233, 0.432, 22.992], [2.476, 7.09, 22.504], [4.268, 8.519, 19.584], [0.732, 1.804, 24.464], [4.209, 3.755, 20.832], [9.508, 3.705, 20.694], [9.486, 9.564, 20.108], [2.483, 1.842, 22.51], [4.537, 5.828, 16.915], [5.014, 1.767, 17.469], [2.482, 3.096, 24.092], [0.714, 10.302, 20.889], [7.146, 6.283, 17.415], [2.363, 3.637, 20.087], [5.983, 4.562, 22.7], [5.982, 7.088, 22.506], [6.104, 3.934, 20.308], [10.403, 6.105, 17.045], [2.233, 5.176, 18.725], [5.725, 8.458, 16.579], [7.733, 0.429, 22.99], [0.731, 5.681, 22.988], [3.66, 0.515, 16.328], [6.428, 1.402, 16.21], [7.732, 1.803, 24.46], [0.733, 0.432, 22.991], [9.337, 4.951, 19.07], [7.734, 5.679, 22.988], [9.485, 7.087, 22.506], [5.982, 8.344, 24.088], [2.483, 9.816, 22.701], [10.154, 4.474, 16.245], [4.269, 7.543, 14.87], [8.086, 7.714, 11.619], [8.306, 1.905, 17.882], [6.82, 8.253, 19.188], [4.909, 0.938, 14.195], [1.719, 4.679, 15.728], [10.079, 4.366, 14.45], [6.102, 3.448, 18.252], [1.765, 4.477, 13.251], [0.942, 9.965, 16.226], [8.632, 5.642, 13.126], [2.421, 9.888, 17.063], [3.898, 5.488, 13.469], [8.135, 8.604, 16.653], [3.032, 8.223, 16.969], [8.525, 7.938, 14.22], [0.114, 3.052, 17.114], [9.2, 10.222, 18.357], [3.192, 2.816, 18.362]]}, "structure_after_r2SCAN": {"cell_angstrom": [10.5, 10.5, 30.0], "elements": "Si O Si O O O O O O Si O O O O Si Si O Si O Si O O O O Si O Si Si O O Si O O Si Si Si O O O Si O Si O O O Si Si Si Si O O O O O O O O O O O Si Si O O Si O O Si O O O O Hf O O O O O O O O O O O Hf Hf Hf O Hf O O O O O Hf Hf O O Hf O Hf O O O Hf O O O O Hf Hf O O Hf O O O O Hf Hf O O Hf Hf O O Hf O O Hf O O O Hf Hf O O O Hf O Hf O Hf O Mo Sr O Sr O Sr O O O Sr O Sr Mo O Sr O O O O O", "tags": "11101010110010101110000110000110000010011010110111100110111000100001110011112122211211121222111221212222121122212221211121121112211112211221222211111111111111111111", "positions_angstrom": [[7.312, 0.438, 11.665], [7.552, 10.277, 10.212], [3.091, 9.087, 11.816], [9.895, 1.526, 6.41], [6.026, 3.821, 12.563], [2.95, 8.216, 5.688], [3.156, 2.193, 13.085], [3.954, 6.67, 9.113], [8.538, 1.397, 12.113], [10.0, 0.685, 11.974], [7.539, 0.433, 5.641], [5.524, 9.154, 5.613], [2.034, 7.859, 11.677], [8.316, 4.594, 8.053], [8.43, 8.742, 12.853], [4.426, 3.384, 8.936], [1.861, 2.398, 10.752], [7.242, 4.4, 9.226], [10.372, 0.823, 10.394], [0.412, 2.685, 6.953], [1.203, 8.597, 7.599], [1.874, 0.763, 8.577], [1.94, 2.366, 6.536], [7.495, 5.67, 10.186], [6.844, 6.974, 10.874], [10.326, 4.081, 6.388], [7.068, 9.426, 6.083], [8.041, 10.284, 8.683], [0.317, 2.795, 8.582], [6.124, 7.845, 9.743], [2.121, 1.501, 12.136], [9.375, 7.399, 7.633], [2.1, 6.208, 7.182], [9.219, 7.242, 6.016], [4.06, 9.236, 6.342], [2.875, 1.327, 7.387], [0.604, 1.486, 12.832], [3.12, 4.274, 8.607], [8.546, 5.795, 5.691], [5.407, 5.232, 13.14], [7.144, 9.797, 12.801], [1.636, 7.568, 6.409], [5.925, 6.412, 12.09], [5.764, 4.244, 8.582], [7.247, 3.149, 10.298], [5.963, 2.88, 11.27], [8.265, 1.59, 6.518], [4.584, 8.137, 9.286], [0.875, 7.005, 10.892], [4.567, 3.064, 10.503], [3.92, 9.156, 13.174], [0.289, 7.352, 5.483], [3.415, 0.221, 6.344], [0.124, 6.111, 11.968], [4.009, 9.029, 10.472], [9.588, 9.929, 8.347], [6.277, 5.434, 14.498], [5.975, 1.333, 11.764], [9.734, 9.643, 12.424], [7.849, 1.303, 8.097], [10.303, 8.498, 8.397], [2.657, 5.803, 8.657], [1.558, 5.978, 9.805], [7.112, 9.356, 7.715], [8.732, 4.411, 6.51], [4.313, 8.902, 7.894], [8.168, 8.371, 5.482], [0.975, 1.692, 9.58], [2.301, -0.008, 11.624], [0.02, 8.039, 9.931], [4.19, 2.051, 8.033], [7.878, 3.098, 6.017], [2.464, 9.19, 20.375], [5.846, 0.484, 18.782], [9.354, 7.435, 19.37], [0.532, 2.515, 20.013], [0.671, 4.046, 24.399], [0.694, 5.042, 20.729], [4.172, 4.046, 24.399], [0.672, 9.295, 24.399], [9.424, 1.637, 22.39], [4.078, -0.05, 20.84], [8.257, 3.994, 16.185], [7.672, 9.294, 24.398], [5.822, 9.634, 20.16], [3.104, 4.167, 16.881], [5.095, 7.26, 18.047], [4.173, 9.295, 24.399], [0.494, 6.108, 19.005], [5.923, 9.612, 22.579], [5.921, 1.639, 22.39], [9.423, 9.612, 22.578], [7.686, 5.035, 20.857], [7.719, 10.114, 20.785], [6.278, 4.529, 16.396], [2.422, 8.144, 23.97], [4.169, 6.854, 24.337], [1.454, 7.722, 19.522], [9.423, 2.895, 23.972], [7.788, 2.6, 20.089], [4.173, 5.48, 22.869], [7.674, 4.045, 24.4], [7.675, 6.853, 24.34], [4.174, 1.605, 24.346], [7.74, 6.219, 19.212], [2.422, 4.364, 22.581], [4.65, 3.213, 15.922], [5.719, 5.614, 19.41], [9.423, 4.359, 22.577], [5.923, 2.894, 23.972], [9.423, 8.144, 23.97], [2.218, 10.276, 18.635], [0.672, 6.853, 24.343], [4.174, 0.233, 22.874], [2.417, 6.89, 22.385], [4.213, 8.34, 19.511], [0.673, 1.604, 24.345], [4.14, 3.643, 20.694], [9.451, 3.535, 20.58], [9.431, 9.377, 20.023], [2.424, 1.642, 22.391], [4.479, 5.668, 16.819], [5.026, 1.586, 17.368], [2.422, 2.896, 23.974], [0.658, 10.112, 20.778], [7.112, 6.154, 17.302], [2.3, 3.434, 19.934], [5.924, 4.362, 22.581], [5.923, 6.888, 22.387], [6.047, 3.777, 20.192], [10.412, 5.899, 16.897], [2.155, 4.949, 18.558], [5.649, 8.321, 16.522], [7.674, 0.23, 22.872], [0.672, 5.482, 22.869], [3.634, 0.375, 16.236], [6.444, 1.177, 16.119], [7.673, 1.603, 24.341], [0.674, 0.232, 22.872], [9.28, 4.773, 18.928], [7.675, 5.479, 22.87], [9.426, 6.887, 22.387], [5.922, 8.145, 23.969], [2.424, 9.616, 22.582], [10.124, 4.286, 16.099], [4.216, 7.454, 14.823], [8.086, 7.726, 11.594], [8.322, 1.768, 17.781], [6.764, 8.082, 19.105], [4.916, 0.851, 14.149], [1.708, 4.425, 15.599], [10.056, 4.254, 14.3], [6.085, 3.288, 18.119], [1.741, 4.403, 13.154], [0.893, 9.832, 16.094], [8.595, 5.643, 13.146], [2.366, 9.757, 16.946], [3.869, 5.43, 13.37], [8.024, 8.571, 16.611], [2.964, 8.086, 16.873], [8.519, 7.923, 14.19], [0.042, 2.823, 16.924], [9.151, 10.073, 18.293], [3.189, 2.613, 18.23]]}, "run_times": ["melt and quench of 2 cells with the learned potential PET-MAD, 64 runs (164 atoms): 2,013 to 4,847 s each on 4 vCPUs (AMD EPYC, Intel Xeon).", "r²SCAN relaxation, 128 runs (164 atoms): 104 to 1,006 s each on 16 vCPUs (AMD EPYC, Intel Xeon).", "HSE06 single point, 4 runs (164 atoms): 482 to 941 s each on 16 vCPUs (AMD EPYC, Intel Xeon)."]}